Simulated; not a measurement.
{"formula": "Sr2YPtO6", "space_group": "Fm-3m", "property": "relaxed structure and formation energy", "method": {"name": "r²SCAN", "program": "our DFT code", "known_error": "On oxides and halides in our tests, it missed measured formation enthalpies by 0.07 eV per atom and volumes by 1% on average. Its competing phases and elements may have used any of our builds. Put on one zero, their energies agreed within 0.13 meV per atom in nine of ten, but about one magnetic run in fifty ended in another state."}, "notes": ["A learned potential took the relaxation's first steps, and DFT finished it. No distortion of lower symmetry was looked for, except any that an order of spins or orbitals brings, so the crystal may be unstable against one.", "The values with spin–orbit coupling rest on a further run, with no atom moved and the spins started along c. All the others leave it out. In our tests on six compounds, our DFT code and VASP differed by 0.01 eV per atom on average in the coupling's effect on the formation energy.", "The hull is built from a list of measured and predicted phases of these elements, in the same method. Most of those were relaxed by a learned potential and then loosely by DFT, which in a few left the potential's cell as it was.", "In our tests the cohesive energies of 22 transition metals missed by 0.4 eV per atom on average, and a compound carries its elements' errors in proportion.", "The states at the Fermi level are averaged over about 0.1 eV.", "The formation energy is relative to fcc Sr (ferromagnetic in r²SCAN, unlike the real metal; the moments lower that metal by about 8 meV per Sr atom), hcp Y (ferromagnetic in r²SCAN, unlike the real metal; the moments lower that metal by about 40 meV per Y atom), fcc Pt and O₂ molecules.", "Without a U, r²SCAN can turn an insulating oxide or halide with moments into a metal.", "The magnetic orders were compared without spin–orbit coupling, which is strong on Pt, and can change which is lowest.", "r²SCAN can give a metal moments that are too large, or that the real one lacks, and can choose the wrong order."], "caution": "Some of these results are doubtful; see the notes after them.", "structure": {"cell": {"a": 8.238}, "sites": [["Sr", "8c", 0.25, 0.25, 0.25], ["Y", "4a", 0, 0, 0], ["Pt", "4b", 0.5, 0.5, 0.5], ["O", "24e", 0.263, 0, 0]], "relaxed_in": "r²SCAN", "before_relaxation": {"source": "a calculated one from the Alexandria database", "space_group": "Fm-3m", "cell": {"a": 8.334}, "sites": [["Sr", "8c", 0.25, 0.25, 0.25], ["Y", "4a", 0, 0, 0], ["Pt", "4b", 0.5, 0.5, 0.5], ["O", "24e", 0.2624, 0, 0]]}}, "values": {"formation_energy_eV_per_atom": -2.451, "energy_above_hull_meV_per_atom": 33, "cohesive_energy_eV_per_atom": 5.49, "band_gap_eV": 0.0, "states_at_fermi_level_per_eV_per_atom": 0.38, "unenhanced_sommerfeld_coefficient_mJ_per_K2_per_mol_of_atoms": 0.89, "density_g_per_cm3": 6.6, "volume_Å3_per_atom": 13.98, "magnetic_order": "ferromagnetic", "kind_of_order_is_decided_in_this_method": true, "net_moment_μB_per_formula_unit": 1.0, "formation_energy_with_spin_orbit_eV_per_atom": -2.473, "band_gap_with_spin_orbit_eV": 0.0, "states_at_fermi_level_with_spin_orbit_per_eV_per_atom": 0.41, "dimensions_of_bonding": 3, "is_polar": false, "nearest_neighbours_Å": {"Pt–O": 1.95, "Y–O": 2.17, "Sr–O": 2.91}, "neighbours": {"Sr": "12 O at 2.91 Å [SrO₁₂ cuboctahedron]", "Y": "6 O at 2.17 Å [YO₆ octahedron]", "Pt": "6 O at 1.95 Å [PtO₆ octahedron]", "O": "1 Pt at 1.95 Å, 1 Y at 2.17 Å and 4 Sr at 2.91 Å"}, "shortest_distances_of_other_pairs_Å": {"Sr–Y": 3.57, "Sr–Pt": 3.57}, "lowest_mixture_of_other_formulas": [{"formula": "Sr4PtO6", "space_group": "R-3c", "share_of_atoms": 0.412, "formation_energy_eV_per_atom": -2.488, "structure_is_from": "the Materials Project"}, {"formula": "Y2Pt2O7", "space_group": "Fd-3m", "share_of_atoms": 0.344, "formation_energy_eV_per_atom": -2.247, "structure_is_from": "the Materials Project"}, {"formula": "SrO2", "space_group": "C2/c", "share_of_atoms": 0.15, "formation_energy_eV_per_atom": -2.097, "structure_is_from": "OQMD"}, {"formula": "Y2O3", "space_group": "Ia-3", "share_of_atoms": 0.094, "formation_energy_eV_per_atom": -3.871, "structure_is_from": "the Materials Project"}], "energy_above_that_mixture_meV_per_atom": 25}, "repeats": [{"of": "relaxation and ground state", "report": ["VASP relaxed Sr₂YPtO₆ again in r²SCAN, from our DFT code's structure but with its own starting spins, with VASP's own PAW files and energies of the elements. Our DFT code's values are in brackets.", "It has space group Fm-3m, with a = 8.241 Å (8.238 Å).", "Formation energy: −2.455 eV per atom (−2.451).", "Volume: 13.99 Å³ per atom (13.98).", "Gap: 0.00 eV (0.00).", "Net moment: 0.99 μB per formula unit (1.00).", "Largest site moment: 0.35 μB (0.35).", "Magnetism: ferromagnetic, with a net moment of 0.99 μB per formula unit (μ₀M = 0.083 T). The moments within atomic spheres, whose radii are about 0.4 of each atom's shortest bond and so grow with it, are Pt 0.35, O 0.09 μB.", "This is the lowest state found from nine collinear starts. On the structure relaxed from parallel spins, rougher runs with fewer k-points give the states these energies in meV per Pt, by the share of Pt–Pt pairs that are opposed: no moments, −6.0; parallel, 0; 1/3 at 5.83 Å, +5.5; half at 5.83 Å (0.2 μB on Pt), +15.8. With the full k-points, and relaxed only where that promised a gain, the best other state lies 18.8 meV per Pt higher.", "The Pt ions lie on a symmetry axis with their d level partly filled. Uniform strains that split it led to no clearly lower state, but no run started from a Jahn–Teller distortion that alternates from ion to ion. So r²SCAN could have missed a gap that needs such a distortion, or an order of the orbitals or charges."], "run_times": {"this_calculation": ["The learned potential PET-OMat, finite-difference Hessian to precondition DFT's relaxation, 3 runs (10 atoms): 7 to 8 s each on 4 vCPUs (Intel Xeon), summing to 22 s."]}}], "notes_on_the_results": {"notes": ["Through its 12 O, Sr shares faces with 6 Sr, 4 Y and 4 Pt, and corners with 12 Sr. Through its 6 O, Y shares faces with 8 Sr, and corners with 6 Pt. Through its 6 O, Pt shares faces with 8 Sr, and corners with 6 Y.", "The crystal lies 33 meV per atom above another structure of this formula, one from Alexandria in space group P2_1/c. That structure has a formation energy of −2.484 eV per atom and 13.8 Å³ per atom, and is listed with 20 atoms in its primitive cell. On its own mesh of k-points, that structure's gap is zero in r²SCAN (a full calculation may find another magnetic order, and a gap that differs by about 1 eV).", "The SrO₂ in the mixture lies 9 meV per atom below a measured form, which is in space group I4/mmm (COD 1010114).", "The Pt ions lie on a symmetry axis and, by a rough count from the net moment, may have their d level partly filled. Uniform strains that split it led to no clearly lower state, but no run started from a Jahn–Teller distortion that alternates from ion to ion. So r²SCAN could have missed a gap that needs such a distortion, or an order of the orbitals or charges.", "Spin–orbit coupling takes its largest spin moment from 0.35 to 0.06 μB."]}, "run_times": {"relaxation_and_ground_state": ["The learned potential PET-MAD, first guess at the structure, which DFT may not use (10 atoms): 10 s on 4 vCPUs (Intel Xeon).", "Our DFT code, r²SCAN single point, 12 runs: from 6 s (10 atoms, 5×5×5 k-mesh, light settings) to 27 s (20 atoms, 64 k-points, spin-polarised, light settings) on 4 vCPUs (Intel Xeon), summing to 2.8 min.", "Our DFT code, r²SCAN single point (40 atoms, 32 k-points, spin-polarised, light settings): 11 s on 16 vCPUs (AMD EPYC).", "Our DFT code, r²SCAN relaxation, 3 runs (10 atoms, spin-polarised): from 10 s to 13 s (both of those: 7×7×7 k-mesh, 5 steps) on 16 vCPUs, summing to 35 s.", "Our DFT code, r²SCAN single point with band energies (10 atoms, 9×9×9 k-mesh, bands at 68 k-points, spin-polarised): 8 s on 16 vCPUs (AMD EPYC).", "Our DFT code, r²SCAN single point with band energies (10 atoms, 9×9×9 k-mesh, bands at 12 k-points, spin-polarised): 16 s on 4 vCPUs (Intel Xeon).", "Our DFT code, r²SCAN single point with density of states (10 atoms, 5×5×5 k-mesh, 10×10×10 k-mesh for the density of states, spin-polarised): 21 s on 4 vCPUs (Intel Xeon).", "Our DFT code, r²SCAN+SOC single point with density of states, 2 runs (10 atoms, 5×5×5 k-mesh, 10×10×10 k-mesh for the density of states): 18 s each on 16 vCPUs (AMD EPYC).", "Our DFT code, r²SCAN+SOC single point with density of states (10 atoms, 5×5×5 k-mesh, 10×10×10 k-mesh for the density of states): 62 s on 16 vCPUs (AMD EPYC).", "Together these used 55 vCPU-minutes."]}}